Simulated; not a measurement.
{"formula": "La4Ir2Te", "space_group": "R-3m", "property": "plasma frequency and Fermi velocity", "method": {"name": "r²SCAN+rVV10", "program": "The DFT code and BoltzTraP2 26.3.1", "known_error": "In our tests on 28 metals, its plasma frequencies missed the measured ones by 13% in the median and were mostly too high, most of all in the magnets Fe and FeSn, at 1.7 and 2.6 times the measured."}, "notes": ["BoltzTraP2 interpolated the bands from 765 irreducible k-points. The sums over the Fermi surface are at 300 K, without spin–orbit coupling. The plasma frequency is Drude's, unscreened. All electrons are taken to have one mean free path λ, which isn't calculated. Correlations that make electrons heavier are left out."], "structure": {"cell": {"a": 4.263, "c": 41.786}, "sites": [["La", "6c", 0, 0, 0.1259], ["La", "6c", 0, 0, 0.2804], ["Ir", "6c", 0, 0, 0.4255], ["Te", "3a", 0, 0, 0]], "relaxed_in": "r²SCAN+rVV10", "starting_structure": "a calculated one from the Alexandria database"}, "values": {"plasma_frequency_eV": 1.47, "rms_fermi_velocity_1e5_m_per_s": 2.51, "resistivity_times_mean_free_path_1e-16_ohm_m2": 62.6, "lowest_plasma_frequency_eV": 1.12, "highest_plasma_frequency_eV": 1.62, "resistivity_times_mean_free_path_along_best_axis_1e-16_ohm_m2": 52.2, "resistivity_times_mean_free_path_along_worst_axis_1e-16_ohm_m2": 104}, "ground_state": {"method": "r²SCAN+rVV10", "program": "dft", "energy_above_hull_meV_per_atom": 24, "magnetic_order": "none"}, "notes_on_the_results": {"notes": ["The plasma frequency is 1.62 eV in the ab plane and 1.12 along c, with a root mean square of 1.47. On their own k-mesh, these sums have 0.41 states per eV and atom at the Fermi level.", "The resistivity times λ is 52.2 × 10⁻¹⁶ Ω m² in the ab plane and 104 along c, with a harmonic mean of 62.6."]}, "run_times": {"this_property": ["r²SCAN+rVV10 single point with band energies (7 atoms, 256 k-points, bands at 49 k-points): 19 s on 4 vCPUs (AMD EPYC).", "r²SCAN+rVV10 single point with band energies, 6 runs (7 atoms, 256 k-points): from 11 s (bands at 111 k-points) to 34 s (bands at 765 k-points) on 16 vCPUs (AMD EPYC), summing to 2.1 min.", "BoltzTraP2, band interpolation and Boltzmann transport, 4 runs (7 atoms, 4 bands): from 3 s (49 irreducible k-points) to 4 s (765 irreducible k-points) on 4 vCPUs (AMD EPYC), summing to 13 s.", "Together these used 36 vCPU-minutes."]}}